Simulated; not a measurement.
{"formula": "Bi3In5S12", "space_group": "C2/m", "property": "point defect", "of": {"defect": "F on S's site", "site": ["S", "4i", 0.1931, 0, 0.3483]}, "method": {"name": "HSE06 supercell at one k-point, with the atoms held where r²SCAN left them after a search in PBEsol, and corrected for its size", "program": "VASP 6.6.1, with our DFT code for the band gap and the permittivities, and pydefect 0.10.1 for the correction"}, "notes": ["Only the nearest neighbours are listed, so longer bonds may be left out.", "A shallow level's depth isn't the hybrid's own, since the model takes its mass and permittivity from the study in r²SCAN.", "The remaining notes are on the crystal's structure and ground state.", "With spin–orbit coupling a gap in r²SCAN is usually too narrow, so it needn't be nearer the real one than the gap without."], "caution": "Some of these results are doubtful; see the notes after them.", "values": {"host_band_gap_eV": 2.09, "stable_charges": [1, 0], "transition_levels": [{"charges": "+1/0", "above_valence_band_eV": 2.09, "below_conduction_band_eV": 0.0, "kind": "shallow donor"}]}, "structure": {"cell": {"a": 33.42, "b": 3.893, "c": 14.465, "beta": 90.37}, "sites": [["Bi", "4i", 0.1344, 0, 0.4855], ["Bi", "4i", 0.3228, 0, 0.7698], ["Bi", "4i", 0.447, 0, 0.2903], ["In", "2a", 0, 0, 0], ["In", "2c", 0, 0, 0.5], ["In", "4i", 0.0699, 0, 0.22], ["In", "4i", 0.2179, 0, 0.9161], ["In", "4i", 0.3264, 0, 0.2799], ["In", "4i", 0.4022, 0, 0.0058], ["S", "4i", 0.0057, 0, 0.3186], ["S", "4i", 0.0621, 0, 0.9013], ["S", "4i", 0.1144, 0, 0.6816], ["S", "4i", 0.1251, 0, 0.1028], ["S", "4i", 0.1931, 0, 0.3483], ["S", "4i", 0.2217, 0, 0.7372], ["S", "4i", 0.2277, 0, 0.0902], ["S", "4i", 0.3185, 0, 0.459], ["S", "4i", 0.3376, 0, 0.1016], ["S", "4i", 0.397, 0, 0.6897], ["S", "4i", 0.4473, 0, 0.473], ["S", "4i", 0.4661, 0, 0.8947]], "relaxed_in": "r²SCAN", "starting_structure": "a calculated one from the Materials Project"}, "ground_state": {"method": "r²SCAN", "program": "our DFT code", "energy_above_hull_meV_per_atom": 10, "magnetic_order": "none"}, "notes_on_the_results": {"notes": ["Charges from +1 to −1 were calculated, in a supercell of 120 atoms whose images lie 11.7 Å apart. There, at one mean-value k-point, away from Γ, VASP relaxed twelve defect structures with PBEsol, and then, with r²SCAN, the best at each charge that the defect held. A relaxation stops, often at its first step in the second functional, once it is predicted to gain under 4 meV more in the first or 8 meV in the second, and that gain is counted. One that runs out of steps may have up to 50 meV left. The size correction (after Kumagai and Oba) uses a static permittivity of 28 to 63 by axis. Of three sites it is on the one that is lowest at a charge of +1, by 0.38 and 0.41 eV in PBEsol. Its other charges were started only there, and on another site its levels may differ. Of the 24 sites that S has, only three were calculated.", "VASP then ran HSE06 on two of the defect's structures and on the perfect cell, with the atoms held. Those are the states that were stable in r²SCAN or might become so, and the hybrid hasn't tested any other charge. The valence-band top is the perfect cell's highest level, moved by r²SCAN's step from its k-point to the true top, and the gap of 2.1 eV is HSE06's by our DFT code. These values leave out spin–orbit coupling, which narrows the ground state's gap by 0.12 eV.", "As the Fermi level rises through the gap, the defect's charge goes from +1 to 0. (+1/0) is shallow: no deeper state of its electron was found, and a hydrogen-like model with a calculated band mass of 0.76 free-electron masses binds it by under 0.01 eV. No negative state was found to be stable in the gap.", "Counting from the valence-band top, the study from r²SCAN's energies, in the same gap, has (+1/0) shallow, under 0.01 eV from the conduction-band bottom by a hydrogen-like model.", "At a charge of +1, it has 2 Bi at 2.32 Å, where S had 3 Bi at 2.64 to 2.80 Å (of which 1 Bi is now 3.57 Å away), and lies 0.8 Å off the site.", "In HSE06 some of the charge is in a band at a charge of 0, so that state is left out.", "At a charge of −1 the extra electrons spread widely from each of the search's usual starting structures that settled in PBEsol, whose conduction band lies too low. A DX centre isn't ruled out.", "These further numbers aren't settled. A state at a charge of 0 isn't counted, since some of the charge is in a band. If it is counted, then by HSE06's own states, at +1 and 0, (+1/0) lies 0.00 eV inside the conduction band. The energy of so spread an electron depends on the cell. At its one k-point, the perfect crystal's lowest empty level lies 0.14 eV above the conduction-band bottom, and the electron gains up to 0.05 eV by exchange with itself.", "The remaining notes are on the crystal's structure and ground state.", "The crystal's relaxation began in space group P1 with 40 atoms in the primitive cell, and ended within 0.03 Å of the higher symmetry of space group C2/m.", "The ground state's band edges weren't searched for again with spin–orbit coupling, so its gap with that may be too wide.", "Spin–orbit coupling narrows the gap in r²SCAN little, if at all. In our tests on such compounds of Pb, Bi or Po, that gap was typically 20 to 30% narrower than HSE06's, which may itself be too wide."], "on_the_method": {"known_error": "Twenty donors' levels were 0.13 eV from measured ones on average, but the eight deeper than 0.1 eV were 0.3 off and the worst 1.2."}}, "run_times": {"this_property": ["Our DFT code, r²SCAN single point, 2 runs (40 atoms): 12 s (10 k-points) and 76 s (48 k-points) on 16 vCPUs (Intel Xeon).", "Our DFT code, HSE06 single point with band energies (40 atoms, 6 k-points, bands at 4 k-points): 5.5 min on 32 vCPUs (Intel Xeon).", "Our DFT code, r²SCAN single point with band energies (40 atoms, 20 k-points, bands at 4 k-points): 17 s on 16 vCPUs (AMD EPYC).", "Our DFT code, r²SCAN DFPT Γ-point phonons, permittivity and Born charges with their ground state (40 atoms, 20 k-points, further k-points of its own for the field's response): 21 min on 16 vCPUs (Intel Xeon).", "Our DFT code, r²SCAN DFPT Γ-point phonons with their ground state (40 atoms, 64 k-points): 74 min on 16 vCPUs (Intel Xeon).", "pydefect, finite-size charge corrections, 12 runs: 3 to 4 s each on 4 vCPUs, summing to 40 s.", "Its runs, timed or not, include those on the perfect crystal, and the semilocal search for the defect's structures."]}}